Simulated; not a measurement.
{"formula": "C14H12F2N4O4", "space_group": "Cc", "property": "electric field gradients and quadrupole couplings", "method": {"name": "r²SCAN+rVV10", "program": "dft", "known_error": "In our tests on 74 crystals, 83 quadrupole couplings of various elements lay typically 10% from the measured ones, and within 25% four times in five, though small ones can be far off."}, "notes": ["The gradients are for atoms at rest. Vzz is the tensor's principal value of largest size. A coupling is the size of eQVzz/h, for the isotope's tabulated quadrupole moment Q (Stone, IAEA, INDC(NDS)-0833, 2021). A site's number counts its element's sites in the structure's order.", "Our tests had no ²H, and no ¹⁴N in a molecule. Where water or a CH₃, NH₃ or NH₄ group turns, a measured coupling is an average, and can be far smaller.", "The remaining notes are on the crystal's structure and ground state.", "In a crystal of molecules, the gap in r²SCAN+rVV10 was typically 35 to 45% narrower than by G₀W₀ in our tests."], "caution": "Some of these results are doubtful; see the notes after them.", "structure": {"cell": {"a": 7.716, "b": 30.606, "c": 6.342, "beta": 110.91}, "sites": [["C", "4a", 0, -0.0001, 0], ["C", "4a", 0.0099, 0.4223, 0.2569], ["C", "4a", 0.0224, 0.3253, 0.2881], ["C", "4a", 0.1903, 0.3537, 0.3531], ["C", "4a", 0.1885, 0.493, 0.3551], ["C", "4a", 0.1914, 0.0639, 0.0866], ["C", "4a", 0.2187, 0.2318, 0.6711], ["C", "4a", 0.2452, 0.2019, 0.8453], ["C", "4a", 0.3043, 0.4385, 0.9083], ["C", "4a", 0.3412, 0.234, 0.5554], ["C", "4a", 0.3955, 0.174, 0.8987], ["C", "4a", 0.4147, 0.3657, 0.9535], ["C", "4a", 0.4903, 0.2056, 0.6177], ["C", "4a", 0.4845, 0.4547, 0.9912], ["H", "4a", 0.1075, 0.0655, 0.5463], ["H", "4a", 0.1011, 0.2538, 0.6256], ["H", "4a", 0.1199, 0.0782, 0.19], ["H", "4a", 0.1374, 0.0772, 0.9163], ["H", "4a", 0.1508, 0.1995, 0.9366], ["H", "4a", 0.2903, 0.4166, 0.4102], ["H", "4a", 0.325, 0.2577, 0.4231], ["H", "4a", 0.3399, 0.0693, 0.1633], ["H", "4a", 0.3509, 0.3336, 0.9231], ["H", "4a", 0.4102, 0.0162, 0.7092], ["H", "4a", 0.4982, 0.3692, 0.132], ["H", "4a", 0.5009, 0.3701, 0.851], ["O", "4a", 0.1708, 0.0169, 0.0796], ["O", "4a", 0.2629, 0.3961, 0.8886], ["O", "4a", 0.3457, 0.3379, 0.4109], ["O", "4a", 0.3571, 0.0936, 0.6607], ["N", "4a", 0.0313, 0.4671, 0.2781], ["N", "4a", 0.1546, 0.4644, 0.8394], ["N", "4a", 0.1705, 0.3983, 0.3515], ["N", "4a", 0.3544, 0.4734, 0.4336], ["F", "4a", 0.1086, 0.2927, 0.0051], ["F", "4a", 0.4233, 0.1452, 0.067]], "relaxed_in": "r²SCAN+rVV10", "starting_structure": "a measured one from the Crystallography Open Database"}, "values": {"sites": {"C1": {"Vzz_1e21_V_per_m2": -3.14, "asymmetry": 0.39}, "C2": {"Vzz_1e21_V_per_m2": 2.35, "asymmetry": 0.76}, "C3": {"Vzz_1e21_V_per_m2": -0.82, "asymmetry": 0.53}, "C4": {"Vzz_1e21_V_per_m2": 3.34, "asymmetry": 0.59}, "C5": {"Vzz_1e21_V_per_m2": 1.86, "asymmetry": 0.69}, "C6": {"Vzz_1e21_V_per_m2": 5.47, "asymmetry": 0.13}, "C7": {"Vzz_1e21_V_per_m2": 3.28, "asymmetry": 0.03}, "C8": {"Vzz_1e21_V_per_m2": 2.02, "asymmetry": 0.28}, "C9": {"Vzz_1e21_V_per_m2": -2.86, "asymmetry": 0.58}, "C10": {"Vzz_1e21_V_per_m2": 2.1, "asymmetry": 0.3}, "C11": {"Vzz_1e21_V_per_m2": -4.11, "asymmetry": 0.8}, "C12": {"Vzz_1e21_V_per_m2": 5.0, "asymmetry": 0.06}, "C13": {"Vzz_1e21_V_per_m2": -4.18, "asymmetry": 0.85}, "C14": {"Vzz_1e21_V_per_m2": -0.99, "asymmetry": 0.51}, "H1": {"Vzz_1e21_V_per_m2": 2.67, "asymmetry": 0.1, "isotope": "2H", "quadrupole_coupling_size_MHz": 0.184, "highest_NQR_line_MHz": 0.143}, "H2": {"Vzz_1e21_V_per_m2": 2.87, "asymmetry": 0.05, "isotope": "2H", "quadrupole_coupling_size_MHz": 0.198, "highest_NQR_line_MHz": 0.151}, "H3": {"Vzz_1e21_V_per_m2": 2.79, "asymmetry": 0.09, "isotope": "2H", "quadrupole_coupling_size_MHz": 0.193, "highest_NQR_line_MHz": 0.149}, "H4": {"Vzz_1e21_V_per_m2": 2.77, "asymmetry": 0.1, "isotope": "2H", "quadrupole_coupling_size_MHz": 0.191, "highest_NQR_line_MHz": 0.148}, "H5": {"Vzz_1e21_V_per_m2": 2.85, "asymmetry": 0.08, "isotope": "2H", "quadrupole_coupling_size_MHz": 0.197, "highest_NQR_line_MHz": 0.152}, "H6": {"Vzz_1e21_V_per_m2": 2.73, "asymmetry": 0.2, "isotope": "2H", "quadrupole_coupling_size_MHz": 0.189, "highest_NQR_line_MHz": 0.151}, "H7": {"Vzz_1e21_V_per_m2": 2.85, "asymmetry": 0.09, "isotope": "2H", "quadrupole_coupling_size_MHz": 0.197, "highest_NQR_line_MHz": 0.152}, "H8": {"Vzz_1e21_V_per_m2": 2.67, "asymmetry": 0.09, "isotope": "2H", "quadrupole_coupling_size_MHz": 0.185, "highest_NQR_line_MHz": 0.143}, "H9": {"Vzz_1e21_V_per_m2": 2.79, "asymmetry": 0.09, "isotope": "2H", "quadrupole_coupling_size_MHz": 0.193, "highest_NQR_line_MHz": 0.149}, "H10": {"Vzz_1e21_V_per_m2": 3.22, "asymmetry": 0.19, "isotope": "2H", "quadrupole_coupling_size_MHz": 0.222, "highest_NQR_line_MHz": 0.178}, "H11": {"Vzz_1e21_V_per_m2": 2.73, "asymmetry": 0.1, "isotope": "2H", "quadrupole_coupling_size_MHz": 0.188, "highest_NQR_line_MHz": 0.146}, "H12": {"Vzz_1e21_V_per_m2": 2.73, "asymmetry": 0.1, "isotope": "2H", "quadrupole_coupling_size_MHz": 0.188, "highest_NQR_line_MHz": 0.146}, "O1": {"Vzz_1e21_V_per_m2": 16.5, "asymmetry": 0.57, "isotope": "17O", "quadrupole_coupling_size_MHz": 10.2, "highest_NQR_line_MHz": 2.9}, "O2": {"Vzz_1e21_V_per_m2": 16.5, "asymmetry": 0.53, "isotope": "17O", "quadrupole_coupling_size_MHz": 10.2, "highest_NQR_line_MHz": 2.92}, "O3": {"Vzz_1e21_V_per_m2": -16.2, "asymmetry": 0.02, "isotope": "17O", "quadrupole_coupling_size_MHz": 10.0, "highest_NQR_line_MHz": 3.01}, "O4": {"Vzz_1e21_V_per_m2": -14.0, "asymmetry": 0.39, "isotope": "17O", "quadrupole_coupling_size_MHz": 8.65, "highest_NQR_line_MHz": 2.52}, "N1": {"Vzz_1e21_V_per_m2": -7.84, "asymmetry": 0.35, "Vzz_axis": "at 87° to the line to its nearest atom, an H", "isotope": "14N", "quadrupole_coupling_size_MHz": 3.88, "highest_NQR_line_MHz": 3.24}, "N2": {"Vzz_1e21_V_per_m2": -7.14, "asymmetry": 0.44, "Vzz_axis": "at 59° to its shortest bond (to C)", "isotope": "14N", "quadrupole_coupling_size_MHz": 3.53, "highest_NQR_line_MHz": 3.03}, "N3": {"Vzz_1e21_V_per_m2": -6.31, "asymmetry": 0.56, "Vzz_axis": "at 87° to the line to its nearest atom, an H", "isotope": "14N", "quadrupole_coupling_size_MHz": 3.12, "highest_NQR_line_MHz": 2.78}, "N4": {"Vzz_1e21_V_per_m2": -6.64, "asymmetry": 0.62, "Vzz_axis": "at 56° to its shortest bond (to C)", "isotope": "14N", "quadrupole_coupling_size_MHz": 3.28, "highest_NQR_line_MHz": 2.97}, "F1": {"Vzz_1e21_V_per_m2": 27.6, "asymmetry": 0.18}, "F2": {"Vzz_1e21_V_per_m2": 27.6, "asymmetry": 0.18}}}, "ground_state": {"method": "r²SCAN+rVV10", "program": "dft", "energy_above_hull_meV_per_atom": 269, "magnetic_order": "none"}, "notes_on_the_results": {"notes": ["By Löwdin's projections, N1's p orbital along the axis of Vzz holds 1.60 electrons, and the two across it 1.24 each on average; N2's p orbital along the axis of Vzz holds 1.58 electrons, and the two across it 1.20 each on average; N4's p orbital along the axis of Vzz holds 1.55 electrons, and the two across it 1.24 each on average. These counts move charge from anions to cations, so they compare only between sites with like neighbours, and to about 0.03 electron. In our tests such counts followed large changes of a gradient, but not always those of about 10%.", "Where the asymmetry is near 1, Vzz's sign and axis say little.", "The remaining notes are on the crystal's structure and ground state.", "Its volume ends 7% smaller than in the measured structure from which it began. The calculation leaves out thermal and zero-point expansion."]}, "run_times": {"this_property": ["r²SCAN+rVV10 single point with electric field gradients (72 atoms, 60 k-points): 63 s on 16 vCPUs (Intel Xeon).", "r²SCAN+rVV10 single point (72 atoms, 60 k-points): 69 s on 16 vCPUs (Intel Xeon).", "Together these used 35 vCPU-minutes."]}}